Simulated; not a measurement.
{"formula": "YRh2Bi2", "space_group": "Pmmn", "property": "optical response and colour of a metal", "method": {"name": "r²SCAN", "program": "dft", "known_error": "In our tests on 21 metals, its reflectance near 633 nm missed the measured one by 4 percentage points in the median, but by 19 to 28 in copper, TiN and AuAl₂, and in an earlier test by 38 in VN."}, "notes": ["The spectrum is that of independent particles, without local fields or spin–orbit coupling. The free electrons' damping isn't calculated, but taken as 0.1 eV. The transitions between bands are smeared by 0.1 eV, and their lifetimes, which would smooth peaks and dips, are left out.", "A reflectance is a flat surface's at normal incidence, and the colour is that of its mirror reflection in daylight. They and ε are means over polarisations. The film is free-standing and has that mean ε, and the sunlight is AM1.5G. The sphere is far smaller than the wavelength, and a value for a range is a mean over photon energy.", "The lowest plasmon is taken as the first energy at which ε₁ rises through zero with an ε₂ under 2, or under 5 if that zero is sharp. The strongest peak of energy loss can lie far higher. Over 8 eV ε₁ often grazes zero, so the plasmon can be many eV wide, and another zero could have counted. Its energy hasn't been tested against measurement."], "values": {"unscreened_plasma_energy_of_free_electrons_eV": 3.7, "least_unscreened_plasma_energy_over_polarisations_eV": 2.33, "polarisation_of_plasmon_and_onset": "along a", "lowest_plasmon_eV": 13.64, "interband_onset_eV": null, "reflectance_percent": {"450 nm": 47, "550 nm": 51, "633 nm": 54, "650 nm": 55}, "permittivity_at_633_nm": {"ε1": 0.98, "ε2": 21}, "interband_ε2": {"0.5 eV": 38, "0.75 eV": 33, "1 eV": 31, "1.25 eV": 24, "1.5 eV": 25, "2 eV": 20, "3 eV": 12, "5 eV": 10}, "colour_CIELAB": {"L*": 77, "a*": 2, "b*": 5, "C*": 5}, "sunlight_absorbed_by_an_opaque_piece_percent": 45, "daylight_through_a_10_nm_film_percent": 25, "width_of_hyperbolic_range_eV": 0.0, "absorption_of_a_small_sphere_in_water_um2_per_um3": {"400 to 700 nm": 16, "700 to 1350 nm": 5.1}, "mean_interband_ε2_from_800_to_2500_nm": 29}, "structure": {"origin_choice": 2, "cell": {"a": 4.624, "b": 4.81, "c": 10.099}, "sites": [["Y", "2a", 0.25, 0.25, 0.1753], ["Rh", "2b", 0.25, 0.75, 0.328], ["Rh", "2b", 0.25, 0.75, 0.993], ["Bi", "2a", 0.25, 0.25, 0.501], ["Bi", "2a", 0.25, 0.25, 0.8372]], "relaxed_in": "r²SCAN", "starting_structure": "a calculated one from the Alexandria database"}, "ground_state": {"method": "r²SCAN", "program": "dft", "energy_above_hull_meV_per_atom": 66, "magnetic_order": "none"}, "notes_on_the_results": {"notes": ["The free electrons' plasma energy is 3.70 eV (4.5 along a, 3.9 along b and 2.3 along c). The plasmon is given for light polarised along a, where the crystal conducts best. That polarisation's ε₁ first rises through zero at 1.28 eV, but with an ε₂ of 22 that is too damped to count as a plasmon. The lowest zero that is sharp, or has little loss, is the plasmon at 13.64 eV.", "For light polarised along a, the ε₂ of the transitions between bands is already over 1 at 0.3 eV, the lowest energy that is looked at, so no onset is given. A clear window, in which it stays under 1 just above the plasmon, is looked for only where the plasmon lies under 5 eV.", "At 633 nm, by axis, ε is 0.22 + 19i along a, −3.5 + 16i along b and 6.2 + 28i along c. Depending on the polarisation, it reflects 53% along a, 54% along b and 56% along c, a contrast of 3 points.", "The absorption of a small sphere of it in water has no strong, clear peak between 0.5 and 5 eV, but rises to 47 μm² per μm³ by 5 eV. The sphere's plasmon needs ε₁ near −3.5 and a small ε₂.", "From 0.35 eV to 2.19 eV, ε₁ is negative for one polarisation and positive for another, and that is the widest of several such stretches. But to count as hyperbolic it has to be larger in size than ε₂ in both, and no such range is 0.05 eV wide. Within that stretch it comes nearest at 0.65 eV, where ε is −24 + 43i along a, −17 + 44i along b and 17 + 32i along c."]}, "run_times": {"this_property": ["r²SCAN single point with independent-particle optics (10 atoms, 294 k-points, 147-point k-mesh for the optics, 170 bands, k·p interpolation between the k-points): 2.1 min on 4 vCPUs (AMD EPYC)."]}}